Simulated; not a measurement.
{"material": "amorphous SiO₂/largely crystalline HfO₂ with an oxide layer of 50% Ce and 50% W", "family": "dipole layers between amorphous silica and largely crystalline hafnia", "design": {"dopant": "Ce", "codopant": "W", "share": 50}, "added_cations_1e14_per_cm2": {"Ce": 3.63, "W": 3.63}, "method": "Learned potentials made this structure. NEP89 quenched the two films, and PET-MAD relaxed them, and then, with every mass set to 25 u, melted the middle of the stack at 5000 K, held it at 3200 K for 4.5 ps, cooled it to 1400 K in 9 ps and then to 100 K, and relaxed it. r²SCAN at 500 eV (PAW, Γ point, dipole correction) then relaxed it for up to 12 steps, towards 0.12 eV/Å. Atoms tagged 0 stayed where the potentials put them, and those tagged 2 moved as one body. The undoped stacks' and crystalline oxides' values were calculated beforehand in the DFT code, with the same PAW files. A threshold shift is the vacuum step of a blank, which is the same stack with a layer of HfO₂, less this stack's.", "check_against_measurements": "This method missed its check: for six elements, differences between mean shifts were 0.32 V off, where 0.25 was allowed and predicting no change gives 0.44. That supports a large change's direction, and not its size. The other quantities are unchecked. No measured shift was compared for Ce. No measured shift was compared for W.", "limits": "There is no silicon channel, gate metal or fixed charge, and the layer was put at the interface by hand. The potentials have no explicit long-range electrostatics. PET-MAD's energies favour large dipoles more than r²SCAN's do, so it probably exaggerates differences between layers. The slab's free faces can set its gap. The melt's height is fixed by an assumed volume for each oxide, which the added thickness mostly repeats.", "note": "This is one small glass. Its step scatters from glass to glass by 0.6 to 1.2 V, depending on the layer, so only the mean of many is a prediction. A state's shares are as the DFT code divides it among the atoms, and another division would give other shares.", "zero_of_the_shifts": "The blank only adds HfO₂ to HfO₂, which should shift nothing, yet its vacuum step lies 0.26 ± 0.05 V from that of the stack with no layer, for an unknown cause. So the zero of these shifts is unsure by about that much, and those from the blank were mostly more negative than the measured ones.", "threshold_shift_of_all_cells_V": {"mean": -0.465, "standard_error": 0.059, "cells": 124, "mean_from_the_stack_with_no_layer": -0.196}, "r2SCAN": {"vacuum_step_hafnia_less_silica_eV": -0.604, "slab_gap_eV": 0.422, "highest_filled_state_shares": {"Si": 0.0, "O": 0.96, "Hf": 0.04, "W": 0.0, "Ce": 0.0}, "lowest_empty_state_shares": {"Si": 0.0, "O": 0.04, "Hf": 0.0, "W": 0.0, "Ce": 0.95}, "threshold_shift_V": -1.328, "largest_force_left_eV_per_angstrom": 1.613, "dopants": {"Ce": {"effective_coordination_number": 5.21, "oxygen_bond_angstrom": 2.248, "share_of_its_oxygens_on_Si": 0.67, "share_of_its_oxygens_on_Hf": 0.06}, "W": {"effective_coordination_number": 4.61, "oxygen_bond_angstrom": 1.836, "share_of_its_oxygens_on_Si": 0.16, "share_of_its_oxygens_on_Hf": 0.68}}, "Si_O_Si_bridges": 39, "oxygens_on_one_Si": 17, "O_O_bonds": 0}, "structure_from_the_learned_potentials": {"cell_angstrom": [10.5, 10.5, 30.0], "elements": "Si O O O O Si Si O O O Si O Si O O Si Si O Si Si O O O O O O O Si O O Si O O O O O O O Si O Si Si O O Si O Si O O O O Si O O O O Si O O O Si O O Si O O Si O O Si Si Si O Hf Hf O O O O O O O O Hf O Hf O O O O O Hf O Hf O Hf O O O O O Hf Hf O O Hf Hf O O O O O Hf Hf O O O O Hf Hf O O O O Hf Hf O O O O Hf Hf O O Hf Hf O Hf Hf O O O Hf O W O O Ce O O O O O O Ce W O O O O O O W O Ce O O O W O O Ce", "tags": "0000010110110111001010101011001011000011011001010110110111100001101001002212221211111122212121211221211122121112221111221221121112222221122122111111111111111111111111111111", "positions_angstrom": [[2.89, 8.423, 5.737], [7.888, 6.806, 6.086], [8.286, 2.009, 7.064], [9.665, 8.575, 5.589], [4.387, 8.602, 5.162], [2.158, 1.457, 11.775], [6.776, 9.222, 8.619], [4.29, 3.573, 9.734], [9.247, 8.227, 12.803], [8.072, 8.752, 7.755], [9.388, 0.507, 16.51], [0.4, 6.103, 12.892], [1.938, 3.24, 6.804], [7.234, 10.405, 9.595], [9.587, 6.544, 10.707], [9.084, 5.282, 9.824], [1.843, 8.073, 8.278], [3.144, 2.26, 6.325], [7.058, 5.221, 11.982], [1.388, 6.0, 6.279], [6.078, 1.962, 10.512], [4.971, 0.527, 5.572], [2.124, 8.372, 9.831], [1.742, 9.541, 5.38], [7.711, 4.793, 10.541], [8.966, 5.626, 8.274], [10.158, 4.061, 9.738], [9.522, 6.708, 12.344], [0.643, 9.047, 7.737], [0.4, 2.81, 6.5], [10.17, 1.207, 10.158], [2.182, 4.626, 6.041], [4.479, 8.735, 11.114], [6.007, 6.491, 11.732], [7.006, 9.18, 5.327], [5.868, 2.868, 6.016], [1.496, 6.551, 7.811], [10.315, 5.756, 5.982], [2.893, 9.111, 11.056], [6.388, 7.952, 9.542], [8.16, 8.385, 6.161], [7.381, 1.021, 10.756], [8.739, 1.883, 10.506], [10.125, 0.452, 6.109], [8.85, 5.644, 6.65], [0.637, 6.57, 15.391], [0.329, 9.528, 6.199], [1.942, 4.653, 10.824], [4.987, 1.571, 8.076], [10.312, 10.396, 11.026], [2.22, 8.735, 12.467], [9.874, 1.693, 7.081], [1.082, 2.169, 10.584], [7.329, 0.601, 12.317], [2.157, 7.042, 5.302], [4.188, 6.389, 10.001], [5.274, 7.415, 10.561], [0.837, 9.293, 14.532], [2.246, 0.935, 16.793], [5.635, 9.435, 7.492], [4.702, 1.822, 6.483], [6.578, 3.609, 8.378], [3.113, 8.473, 7.354], [2.398, 9.223, 14.024], [8.282, 5.761, 12.887], [1.97, 3.516, 8.389], [1.219, 3.72, 9.797], [10.328, 1.296, 8.566], [8.047, 4.34, 6.186], [5.473, 2.694, 9.171], [7.188, 3.207, 6.908], [5.518, 9.542, 5.879], [3.548, 2.121, 23.01], [0.047, 0.65, 24.404], [3.368, 8.354, 16.825], [7.043, 2.12, 23.015], [5.292, 4.608, 24.78], [5.298, 7.049, 24.831], [3.272, 1.587, 19.293], [5.299, 9.857, 24.777], [9.057, 0.44, 20.104], [1.66, 9.254, 17.044], [5.067, 0.642, 20.755], [3.222, 10.317, 20.582], [3.531, 8.949, 19.109], [0.391, 4.435, 20.717], [0.044, 4.648, 22.823], [0.042, 7.372, 23.018], [0.052, 9.899, 22.819], [9.143, 3.297, 20.97], [1.8, 9.854, 24.774], [1.965, 7.239, 19.725], [3.545, 4.649, 22.825], [3.465, 4.767, 20.768], [0.045, 2.123, 23.017], [5.354, 7.817, 19.282], [1.838, 8.793, 21.175], [3.545, 7.369, 23.021], [8.793, 4.608, 24.779], [9.615, 5.856, 19.834], [7.05, 7.368, 23.012], [5.182, 2.38, 19.608], [0.226, 8.028, 16.752], [1.99, 3.355, 21.24], [1.799, 1.796, 24.827], [3.548, 0.65, 24.402], [3.178, 5.156, 17.561], [8.791, 7.052, 24.838], [7.048, 1.785, 19.789], [3.986, 6.639, 20.225], [2.234, 3.259, 17.364], [3.551, 9.894, 22.82], [7.046, 5.902, 24.407], [8.794, 3.238, 23.306], [0.405, 2.992, 19.142], [5.615, 8.658, 21.071], [6.571, 9.603, 18.748], [5.297, 1.616, 17.553], [7.044, 0.652, 24.406], [8.795, 8.488, 23.303], [3.013, 5.811, 13.135], [1.793, 4.604, 24.779], [8.799, 9.861, 24.771], [1.61, 6.071, 21.3], [8.961, 2.236, 19.251], [1.795, 8.485, 23.303], [0.232, 8.22, 19.093], [1.327, 0.426, 19.825], [5.093, 9.413, 16.731], [5.293, 1.801, 24.833], [5.294, 3.24, 23.305], [5.298, 8.486, 23.304], [1.789, 7.047, 24.833], [7.046, 9.898, 22.822], [0.041, 5.9, 24.409], [7.051, 10.24, 20.683], [4.39, 4.152, 18.87], [1.796, 3.238, 23.303], [3.542, 5.9, 24.41], [2.017, 6.89, 17.597], [8.793, 1.801, 24.832], [7.046, 4.646, 22.824], [10.384, 9.527, 20.591], [5.05, 3.503, 21.213], [1.604, 5.508, 14.243], [1.142, 1.18, 12.995], [2.797, 0.236, 10.929], [2.397, 2.116, 14.892], [9.078, 6.633, 17.208], [4.488, 2.57, 14.82], [6.902, 6.475, 19.129], [8.614, 8.761, 21.177], [4.543, 6.806, 17.567], [6.476, 0.582, 15.256], [5.548, 1.779, 13.331], [1.681, 1.766, 18.273], [6.12, 4.024, 12.557], [8.02, 1.0, 17.334], [9.583, 1.079, 15.028], [3.152, 8.082, 14.892], [3.262, 0.122, 14.144], [3.319, 2.446, 12.328], [8.414, 5.73, 18.556], [10.358, 1.206, 17.652], [9.807, 10.213, 13.242], [2.846, 5.03, 15.595], [1.056, 3.806, 14.143], [1.968, 5.11, 19.216], [6.254, 0.277, 16.991], [9.283, 9.401, 16.467], [8.216, 3.996, 18.163], [3.955, 4.788, 11.438]]}, "structure_after_r2SCAN": {"cell_angstrom": [10.5, 10.5, 30.0], "elements": "Si O O O O Si Si O O O Si O Si O O Si Si O Si Si O O O O O O O Si O O Si O O O O O O O Si O Si Si O O Si O Si O O O O Si O O O O Si O O O Si O O Si O O Si O O Si Si Si O Hf Hf O O O O O O O O Hf O Hf O O O O O Hf O Hf O Hf O O O O O Hf Hf O O Hf Hf O O O O O Hf Hf O O O O Hf Hf O O O O Hf Hf O O O O Hf Hf O O Hf Hf O Hf Hf O O O Hf O W O O Ce O O O O O O Ce W O O O O O O W O Ce O O O W O O Ce", "tags": "0000010110110111001010101011001011000011011001010110110111100001101001002212221211111122212121211221211122121112221111221221121112222221122122111111111111111111111111111111", "positions_angstrom": [[2.89, 8.423, 5.737], [7.888, 6.806, 6.086], [8.286, 2.009, 7.064], [9.665, 8.575, 5.589], [4.387, 8.602, 5.162], [2.298, 1.551, 11.657], [6.776, 9.222, 8.619], [4.275, 3.664, 9.603], [9.752, 8.036, 12.957], [8.072, 8.752, 7.755], [9.67, 0.294, 16.652], [0.357, 5.614, 13.171], [1.938, 3.24, 6.804], [7.204, 10.418, 9.604], [9.765, 6.383, 10.828], [9.114, 5.267, 9.832], [1.843, 8.073, 8.278], [3.144, 2.26, 6.325], [7.049, 5.268, 11.998], [1.388, 6.0, 6.279], [6.062, 2.034, 10.479], [4.971, 0.527, 5.572], [2.108, 8.381, 9.818], [1.742, 9.541, 5.38], [7.721, 4.859, 10.557], [8.966, 5.626, 8.274], [10.132, 4.001, 9.691], [9.691, 6.482, 12.474], [0.643, 9.047, 7.737], [0.4, 2.81, 6.5], [10.187, 1.223, 10.165], [2.182, 4.626, 6.041], [4.496, 8.78, 11.07], [5.984, 6.521, 11.724], [7.006, 9.18, 5.327], [5.868, 2.868, 6.016], [1.496, 6.551, 7.811], [10.315, 5.756, 5.982], [2.921, 9.18, 10.948], [6.413, 7.941, 9.536], [8.16, 8.385, 6.161], [7.309, 1.043, 10.764], [8.74, 1.816, 10.583], [10.125, 0.452, 6.109], [8.85, 5.644, 6.65], [0.932, 6.693, 15.435], [0.329, 9.528, 6.199], [1.922, 4.68, 10.812], [4.987, 1.571, 8.076], [10.408, 10.417, 11.051], [2.207, 8.848, 12.378], [9.874, 1.693, 7.081], [1.102, 2.196, 10.562], [7.114, 0.629, 12.313], [2.157, 7.042, 5.302], [4.162, 6.438, 9.986], [5.275, 7.43, 10.538], [1.639, 9.776, 14.592], [2.132, 0.596, 17.047], [5.635, 9.435, 7.492], [4.702, 1.822, 6.483], [6.578, 3.609, 8.378], [3.113, 8.473, 7.354], [2.977, 9.254, 13.808], [8.255, 5.825, 12.922], [1.97, 3.516, 8.389], [1.211, 3.747, 9.78], [10.328, 1.296, 8.566], [8.047, 4.34, 6.186], [5.45, 2.725, 9.139], [7.188, 3.207, 6.908], [5.518, 9.542, 5.879], [3.835, 1.875, 23.195], [0.334, 0.404, 24.588], [3.756, 7.525, 16.387], [7.33, 1.874, 23.2], [5.58, 4.362, 24.965], [5.586, 6.803, 25.016], [3.441, 1.429, 19.463], [5.586, 9.611, 24.961], [9.296, 0.254, 20.414], [2.314, 8.748, 16.79], [5.309, 0.384, 20.905], [3.435, 10.123, 20.795], [3.769, 8.746, 19.444], [0.7, 4.294, 20.949], [0.332, 4.402, 23.008], [0.329, 7.126, 23.203], [0.34, 9.653, 23.004], [9.432, 3.102, 21.228], [2.087, 9.608, 24.959], [2.378, 7.047, 19.961], [3.832, 4.403, 23.009], [3.785, 4.514, 20.97], [0.332, 1.877, 23.202], [5.574, 7.668, 19.345], [2.072, 8.6, 21.384], [3.833, 7.123, 23.205], [9.08, 4.362, 24.964], [9.866, 5.663, 20.079], [7.337, 7.121, 23.197], [5.425, 2.096, 19.757], [0.658, 7.765, 17.19], [2.258, 3.132, 21.43], [2.087, 1.55, 25.011], [3.835, 0.404, 24.586], [3.412, 4.825, 17.791], [9.079, 6.806, 25.023], [7.288, 1.492, 19.819], [4.314, 6.361, 20.369], [2.481, 3.008, 17.419], [3.839, 9.648, 23.004], [7.333, 5.656, 24.592], [9.081, 2.992, 23.49], [0.659, 2.857, 19.331], [5.948, 8.366, 21.209], [6.79, 9.354, 18.887], [5.384, 1.172, 17.724], [7.332, 0.406, 24.591], [9.082, 8.242, 23.488], [3.013, 5.674, 13.168], [2.08, 4.358, 24.964], [9.087, 9.615, 24.956], [1.948, 5.867, 21.526], [9.182, 2.068, 19.579], [2.082, 8.239, 23.488], [0.601, 8.058, 19.268], [1.505, 0.244, 19.979], [5.286, 8.876, 16.829], [5.58, 1.555, 25.018], [5.582, 2.994, 23.49], [5.586, 8.24, 23.489], [2.076, 6.8, 25.017], [7.333, 9.652, 23.007], [0.328, 5.654, 24.593], [7.285, 9.952, 20.84], [4.661, 3.858, 19.034], [2.084, 2.992, 23.488], [3.83, 5.654, 24.595], [2.307, 6.589, 17.883], [9.081, 1.554, 25.017], [7.334, 4.399, 23.009], [10.627, 9.316, 20.823], [5.343, 3.207, 21.375], [1.799, 5.427, 14.454], [1.356, 1.301, 12.946], [2.825, 0.296, 10.774], [2.312, 1.608, 15.112], [9.478, 6.303, 17.379], [4.257, 2.458, 14.862], [7.206, 6.347, 19.239], [8.902, 8.49, 21.333], [4.865, 6.424, 17.752], [6.261, 0.393, 15.275], [5.479, 1.715, 13.411], [1.822, 1.595, 18.529], [6.117, 4.07, 12.567], [8.096, 0.515, 17.114], [10.05, 0.843, 15.168], [3.816, 8.053, 14.421], [3.84, 0.14, 13.636], [3.501, 2.516, 12.064], [8.695, 5.524, 18.764], [10.371, 1.149, 17.886], [10.405, 10.007, 13.259], [3.24, 5.616, 15.785], [1.475, 3.701, 14.825], [2.271, 4.849, 19.456], [6.323, -0.107, 16.999], [9.898, 9.202, 16.678], [8.434, 3.777, 18.451], [3.986, 4.774, 11.381]]}, "run_times": ["melt and quench of 2 cells with the learned potential PET-MAD, 64 runs (172 atoms): 3,196 to 5,453 s each on 4 vCPUs (AMD EPYC).", "r²SCAN relaxation, 128 runs (172 atoms): 432 to 8,788 s each on 16 vCPUs (AMD EPYC, Intel Xeon).", "HSE06 single point, 4 runs (172 atoms): 599 to 1,943 s each on 16 vCPUs (AMD EPYC, Intel Xeon)."]}